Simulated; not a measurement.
{"formula": "PtZn2Ga", "space_group": "P6_3/mmc", "property": "relaxed structure and formation energy", "method": {"name": "r²SCAN", "program": "our DFT code", "known_error": "On alloys and other crystals with few anions or none in our tests, it missed measured formation enthalpies by 0.05 eV per atom and volumes by 1.5% on average. Its competing phases and elements may have used one too. Put on one zero, their energies agreed within 0.13 meV per atom in nine of ten, but about one magnetic run in fifty ended in another state."}, "notes": ["A learned potential took the relaxation's first steps, and DFT finished it. No distortion of lower symmetry was looked for, except any that an order of spins or orbitals brings, so the crystal may be unstable against one.", "The values with spin–orbit coupling rest on a further run, with no atom moved. All the others leave it out. In our tests on six compounds, our DFT code and VASP differed by 0.01 eV per atom on average in the coupling's effect on the formation energy.", "The hull is built from a list of measured and predicted phases of these elements, in the same method. Most of those were relaxed by a learned potential and then loosely by DFT, which in a few left the potential's cell as it was.", "In our tests the cohesive energies of 22 transition metals missed by 0.4 eV per atom on average, and a compound carries its elements' errors in proportion.", "The states at the Fermi level are averaged over about 0.1 eV.", "The formation energy is relative to fcc Pt, hcp Zn and α-Ga.", "Our list of phases has no other structure of this formula, so none was compared."], "values": {"formation_energy_eV_per_atom": -0.466, "energy_above_hull_meV_per_atom": 2, "cohesive_energy_eV_per_atom": 3.33, "band_gap_eV": 0.0, "states_at_fermi_level_per_eV_per_atom": 0.21, "unenhanced_sommerfeld_coefficient_mJ_per_K2_per_mol_of_atoms": 0.48, "density_g_per_cm3": 10.51, "volume_Å3_per_atom": 15.62, "magnetic_order": "none", "formation_energy_with_spin_orbit_eV_per_atom": -0.456, "band_gap_with_spin_orbit_eV": 0.0, "states_at_fermi_level_with_spin_orbit_per_eV_per_atom": 0.2, "dimensions_of_bonding": 3, "is_polar": false, "nearest_neighbours_Å": {"Pt–Ga": 2.45, "Pt–Zn": 2.61}, "neighbours": {"Pt": "3 Ga at 2.45 Å and 8 Zn (2 at 2.61 and 6 at 2.82 Å)", "Zn": "4 Pt (1 at 2.61 and 3 at 2.82 Å), 4 Zn (3 at 2.73 and 1 at 2.80 Å) and 3 Ga at 2.82 Å", "Ga": "3 Pt at 2.45 Å and 6 Zn at 2.82 Å"}, "lowest_mixture_of_other_formulas": [{"formula": "PtGa2", "space_group": "Fm-3m", "share_of_atoms": 0.375, "formation_energy_eV_per_atom": -0.63, "structure_is_from": "the Materials Project"}, {"formula": "Pt2Zn11", "space_group": "I-43m", "share_of_atoms": 0.325, "formation_energy_eV_per_atom": -0.306, "structure_is_by_analogy": true}, {"formula": "PtZn3", "space_group": "I4/mmm", "share_of_atoms": 0.3, "formation_energy_eV_per_atom": -0.441, "structure_is_from": "the Materials Project"}], "energy_above_that_mixture_meV_per_atom": 2}, "structure": {"cell": {"a": 4.242, "c": 8.019}, "sites": [["Pt", "2c", "1/3", "2/3", 0.25], ["Zn", "4f", "1/3", "2/3", 0.5755], ["Ga", "2b", 0, 0, 0.25]], "relaxed_in": "r²SCAN", "before_relaxation": {"source": "a calculated one from the Alexandria database", "space_group": "P6_3/mmc", "cell": {"a": 4.305, "c": 8.045}, "sites": [["Pt", "2c", "1/3", "2/3", 0.25], ["Zn", "4f", "1/3", "2/3", 0.5762], ["Ga", "2b", 0, 0, 0.25]]}}, "notes_on_the_results": {"notes": ["The relaxed crystal is itself among the listed phases, one from Alexandria.", "No lower state came from starting with parallel spins."]}, "run_times": {"relaxation_and_ground_state": ["The learned potential PET-MAD, first guess at the structure, which DFT may not use (8 atoms): 11 s on 4 vCPUs (Intel Xeon).", "Our DFT code, r²SCAN single point, 5 runs (8 atoms): from 9 s (405 k-points, light settings) to 16 s (405 k-points, spin-polarised, light settings) on 4 vCPUs (AMD EPYC), summing to 64 s.", "Our DFT code, r²SCAN relaxation (8 atoms, 405 k-points, 6 steps): 22 s on 4 vCPUs (AMD EPYC).", "Our DFT code, r²SCAN single point with band energies (8 atoms, 405 k-points, bands at 158 k-points): 20 s on 4 vCPUs (AMD EPYC).", "Our DFT code, r²SCAN single point with density of states (8 atoms, 196 k-points, 1,568-point k-mesh for the density of states): 15 s on 4 vCPUs (AMD EPYC).", "Our DFT code, r²SCAN+SOC single point with density of states (8 atoms, 196 k-points, 1,568-point k-mesh for the density of states): 16 s on 16 vCPUs (AMD EPYC).", "Together these used 13 vCPU-minutes."]}}